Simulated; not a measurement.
{"formula": "Ba2VSe3F2", "space_group": "Pnma", "property": "relaxed structure and formation energy", "method": {"name": "r²SCAN", "program": "dft", "known_error": "On compounds other than oxides and halides in our tests, it missed measured formation enthalpies by 0.06 eV per atom and volumes by 1.6% on average. Its competing phases and elements may have used any of our builds. Put on one zero, their energies agreed within 0.13 meV per atom in nine of ten, but about one magnetic run in fifty ended in another state."}, "notes": ["A learned potential took the relaxation's first steps, and DFT finished it. No distortion of lower symmetry was looked for, except any that an order of spins or orbitals brings, so the crystal may be unstable against one.", "The hull is built from a list of measured and predicted phases of these elements, in the same method. Most of those were relaxed by a learned potential and then loosely by DFT, which in a few left the potential's cell as it was.", "In our tests the cohesive energies of 22 transition metals missed by 0.4 eV per atom on average, and a compound carries its elements' errors in proportion.", "A label such as Se1 counts that element's sites, in the structure's order.", "The formation energy is relative to bcc Ba, bcc V, trigonal Se and F₂ molecules.", "Our list of phases has no other structure of this formula, so none was compared.", "r²SCAN can choose the wrong magnetic order, or give one to a crystal that really has none."], "caution": "Some of these results are doubtful; see the notes after them.", "structure": {"cell": {"a": 6.339, "b": 19.256, "c": 6.505}, "sites": [["Ba", "8d", 0.2485, 0.0739, 0.0051], ["V", "4c", 0.3448, 0.25, 0.4016], ["Se", "4c", 0.2249, 0.25, 0.054], ["Se", "8d", 0.249, 0.1416, 0.5182], ["F", "8d", -0.0001, 0.0005, 0.7486]], "relaxed_in": "r²SCAN", "before_relaxation": {"source": "a guess, made by putting other elements into another crystal's structure, and relaxing or resizing it with learned potentials", "space_group": "Pnma", "cell": {"a": 6.348, "b": 19.304, "c": 6.505}, "sites": [["Ba", "8d", 0.2466, 0.0743, 0.0057], ["V", "4c", 0.3467, 0.25, 0.4043], ["Se", "4c", 0.2254, 0.25, 0.0558], ["Se", "8d", 0.2457, 0.1425, 0.5217], ["F", "8d", 0.0014, 0.0003, 0.7482]]}}, "values": {"formation_energy_eV_per_atom": -2.499, "energy_above_hull_meV_per_atom": 0, "cohesive_energy_eV_per_atom": 4.76, "band_gap_eV": 0.67, "gap_is_direct": false, "least_direct_gap_eV": 0.7, "density_g_per_cm3": 5.02, "volume_Å3_per_atom": 24.81, "magnetic_order": "ferromagnetic", "kind_of_order_is_decided_in_this_method": false, "net_moment_μB_per_formula_unit": 1.0, "dimensions_of_bonding": 3, "is_polar": false, "nearest_neighbours_Å": {"V–Se": 2.3, "Ba–F": 2.66}, "neighbours": {"Ba": "4 F (2 at 2.66 and 2 at 2.69 Å) and 5 Se (1 at 3.41, 3 at 3.43 and 1 at 3.58 Å) [1 more Se at 4.15 Å]", "V": "4 Se (2 at 2.30, 1 at 2.38 and 1 at 2.43 Å) [VSe₄ tetrahedron, angles 103 to 130°]", "Se1": "2 V at 2.38 and 2.43 Å (102° apart) and 2 Ba at 3.41 Å", "Se2": "1 V at 2.30 Å and 4 Ba (3 at 3.43 and 1 at 3.58 Å)", "F": "4 Ba (2 at 2.66 and 2 at 2.69 Å)"}, "shortest_distances_of_other_pairs_Å": {"V–V": 3.73}, "lowest_mixture_of_other_formulas": [{"formula": "Ba2VSe4", "space_group": "P2_1/m", "share_of_atoms": 0.328, "formation_energy_eV_per_atom": -1.74, "structure_is_from": "Alexandria"}, {"formula": "BaF2", "space_group": "Fm-3m", "share_of_atoms": 0.281, "formation_energy_eV_per_atom": -4.183, "structure_is_from": "the Materials Project"}, {"formula": "V5Se8", "space_group": "C2/m", "share_of_atoms": 0.203, "formation_energy_eV_per_atom": -0.98, "structure_is_from": "the Materials Project"}, {"formula": "BaSeF", "space_group": "C2/m", "share_of_atoms": 0.188, "formation_energy_eV_per_atom": -2.911, "structure_is_by_analogy": true}], "energy_above_that_mixture_meV_per_atom": -6}, "notes_on_the_results": {"notes": ["Through its 5 Se and 4 F, Ba shares faces with 4 Ba, edges with 4 Ba and 2 V, and corners with 5 Ba and 2 V. Through its 4 Se, V shares edges with 4 Ba, and corners with 4 Ba and 2 V (V–Se–V 102°).", "The relaxed crystal is itself among the listed phases, one built by analogy with a form of Ba₂SnSe₃F₂.", "The magnetic order is undecided, since the lowest states are too close to rank with confidence.", "The band gap is indirect, from Γ to a point near k = (0.33, 0, 0.33). Both edges of the gap belong to the majority spin. The least direct gap within one spin lies at a point near k = (0.33, 0, 0.33). Here k is in the reciprocal axes of the conventional cell.", "Without a U, the gap in r²SCAN of a compound with moments on an open d shell can be several times too narrow."]}, "run_times": {"relaxation_and_ground_state": ["The learned potential PET-OMat, first guess at the structure, which DFT may not use (32 atoms): 15 s on 4 vCPUs (AMD EPYC).", "r²SCAN single point (32 atoms, 12 k-points, spin-polarised): 28 s on 4 vCPUs (AMD EPYC).", "r²SCAN single point, 24 runs: from 9 s (32 atoms, 32 k-points, light settings) to 98 s (128 atoms, 15 k-points, spin-polarised, light settings) on 16 vCPUs, summing to 14 min.", "r²SCAN relaxation (32 atoms, 32 k-points, spin-polarised, 8 steps): 58 s on 16 vCPUs (AMD EPYC).", "r²SCAN single point with band energies, 2 runs (32 atoms, 50 k-points, spin-polarised): 52 s (bands at 30 k-points) and 68 s (bands at 43 k-points) on 16 vCPUs (AMD EPYC).", "Together these used 4.6 vCPU-hours."]}}